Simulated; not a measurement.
{"formula": "ZnGeO3", "space_group": "C2/c", "property": "Bader charges", "method": {"name": "r²SCAN, with Bader's analysis of the density", "program": "our DFT code", "known_error": "In our tests on over 100 crystals, our DFT code's and VASP's mean charges of an element differed by 0.01 e in the median, and by about 0.3 e at most, in perchlorates, where our DFT code's match a calculation with all the electrons."}, "notes": ["A Bader charge is not an oxidation state: in a salt it's usually smaller, and in an alloy it also counts how the atoms share the space.", "Our own script averages the atoms' charges, and gives any maximum of the density on a bond between two like atoms of a non-metal or metalloid to those atoms.", "The remaining notes are on the crystal's structure and ground state.", "The gap in r²SCAN is typically 20 to 30% too narrow, by our tests."], "caution": "The crystal's structure or ground state is in some doubt; see the notes after the results.", "structure": {"cell": {"a": 9.75, "b": 9.071, "c": 5.186, "beta": 102.93}, "sites": [["Zn", "4e", 0, 0.0948, 0.25], ["Zn", "4e", 0, 0.7357, 0.25], ["Ge", "8f", 0.1997, 0.4074, 0.2804], ["O", "8f", 0.1165, 0.0895, 0.6337], ["O", "8f", 0.117, 0.2567, 0.1129], ["O", "8f", 0.1411, 0.4332, 0.5813]], "relaxed_in": "r²SCAN", "starting_structure": "a calculated one from the Alexandria database"}, "values": {"mean_charges_e": {"Zn": 1.41, "Ge": 2.45, "O": -1.29}, "mean_basin_volumes_Å3": {"Zn": 8.9, "Ge": 7.8, "O": 13.1}}, "ground_state": {"method": "r²SCAN", "program": "our DFT code", "energy_above_hull_meV_per_atom": 35, "magnetic_order": "none"}, "notes_on_the_results": {"notes": ["The remaining notes are on the crystal's structure and ground state.", "The crystal's relaxation moved far from the starting structure.", "Another structure of this formula, one from the Materials Project in space group R-3, lies 19 meV per atom below the crystal."]}, "run_times": {"this_property": ["Our DFT code, r²SCAN single point with Bader charges (20 atoms, 180 k-points): 12 s on 16 vCPUs (AMD EPYC)."]}}